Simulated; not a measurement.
{"formula": "Sr2ScAlSe5", "space_group": "Cmc2_1", "property": "electronic permittivity and Born charges", "method": {"name": "HSE06 perturbation theory, with the ions held, on the structure from r²SCAN+rVV10", "program": "dft", "known_error": "In our tests of HSE06 on 19 crystals without moments, the electronic permittivity was typically 2% from the measured one, and at worst 35% too low."}, "notes": ["The indices and the reflectance, at normal incidence, hold well below the gap and above the vibrations, and the polarisability is by Clausius and Mossotti's relation. A single permittivity is a mean over directions, and the single index and the reflectance follow from the mean electronic permittivity. The principal indices are listed lowest first, and the birefringence is their spread.", "Tensors have x along a and y in the plane of a and b, and a Born tensor is that of the atom at its site's listed position, with a row for each direction of the field. An element's sites are numbered in the structure's order.", "The structure's stability wasn't tested in HSE06.", "The remaining notes are on the crystal's structure and ground state.", "The gap in r²SCAN+rVV10 is typically 20 to 30% too narrow, by our tests."], "caution": "Some of these results are doubtful; see the notes after them.", "values": {"electronic_permittivity": 5.73, "refractive_index": 2.39, "principal_refractive_indices": [2.363, 2.378, 2.441], "birefringence": 0.078, "reflectance_below_the_gap": 0.169, "electronic_polarisability_Å3_per_formula_unit": 33.6, "electronic_permittivity_tensor": [[5.96, 0, 0], [0, 5.65, 0], [0, 0, 5.58]], "born_charges_e": [{"site": "Sr1", "mean": 2.57, "tensor": [[2.35, 0, 0], [0, 2.57, 0.35], [0, 0.3, 2.8]]}, {"site": "Sr2", "mean": 2.67, "tensor": [[2.51, 0, 0], [0, 2.71, -0.35], [0, 0.07, 2.8]]}, {"site": "Sc", "mean": 3.38, "tensor": [[4.33, 0, 0], [0, 3.3, -0.19], [0, -0.2, 2.51]]}, {"site": "Al", "mean": 2.39, "tensor": [[2.71, 0, 0], [0, 2.4, 0.31], [0, 0.37, 2.07]]}, {"site": "Se1", "mean": -1.98, "tensor": [[-2.48, 0, 0], [0, -2.09, -0.02], [0, 0, -1.36]]}, {"site": "Se2", "mean": -2.44, "tensor": [[-3.25, 0, 0], [0, -1.54, 0.1], [0, 0.03, -2.52]]}, {"site": "Se3", "mean": -2.23, "tensor": [[-2.44, 0, 0], [0, -2.17, -0.1], [0, -0.16, -2.09]]}, {"site": "Se4", "mean": -2.33, "tensor": [[-1.96, 0, 0], [0, -2.81, -0.08], [0, -0.11, -2.23]]}, {"site": "Se5", "mean": -2.04, "tensor": [[-1.78, 0, 0], [0, -2.37, -0.1], [0, -0.17, -1.97]]}]}, "structure": {"cell": {"a": 4.011, "b": 18.036, "c": 12.73}, "sites": [["Sr", "4a", 0, 0.1182, 0], ["Sr", "4a", 0, 0.1286, 0.362], ["Sc", "4a", 0, 0.2091, 0.6562], ["Al", "4a", 0, 0.4389, 0.2502], ["Se", "4a", 0, 0.0487, 0.6433], ["Se", "4a", 0, 0.2924, 0.0167], ["Se", "4a", 0, 0.311, 0.3075], ["Se", "4a", 0, 0.3525, 0.6781], ["Se", "4a", 0, 0.5011, 0.4104]], "relaxed_in": "r²SCAN+rVV10", "starting_structure": "a calculated one from the Alexandria database"}, "ground_state": {"method": "r²SCAN+rVV10", "program": "dft", "energy_above_hull_meV_per_atom": 7, "magnetic_order": "none"}, "notes_on_the_results": {"notes": ["Those differ slightly, which adds to the error of any difference between the runs, and can by itself fail a check.", "The field's k-mesh was a little too coarse. So HSE06's response is corrected by two thirds of the change that r²SCAN shows from that mesh to a converged one, since HSE06's electronic permittivity changed by about that share in our tests. Uncorrected, the mean electronic permittivity is 5.58."]}, "run_times": {"this_property": ["HSE06 single point (18 atoms, 10 k-points): 29 s on 16 vCPUs (Intel Xeon).", "HSE06 DFPT permittivity and Born charges with their ground state (18 atoms, 10 k-points): 19 min on 32 vCPUs (Intel Xeon).", "r²SCAN DFPT permittivity and Born charges with their ground state (18 atoms, 10 k-points): 2.0 min on 16 vCPUs (Intel Xeon).", "r²SCAN DFPT permittivity and Born charges with their ground state (18 atoms, 40 k-points, further k-points of its own for the field's response): 33 s on 16 vCPUs (AMD EPYC).", "Together these used 11 vCPU-hours."]}}